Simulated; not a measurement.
{"property": "adsorption energy", "adsorbate": "SiMe3(NHSiMe3)", "adsorbate_name": "hexamethyldisilazane", "adsorbate_formula": "C6H19NSi2", "surface": "TiN(111), with a full layer of NH in the places of the next N", "series": ["Adsorption of trimethylsilyl compounds, Me3SiX, on TiN(111), with a full layer of NH in the places of the next N, changing the group X", "Adsorption of SiMe3(NHSiMe3) on NHx-ended nitrides, changing the nitride", "Adsorption of SiMe3(NHSiMe3) on TiN(111), changing how the surface is ended"], "definition": "The energy of the slab with one adsorbate, less those of the relaxed clean slab and the free adsorbate, so that a negative one means binding. It has no zero-point, thermal or spin–orbit term.", "method": "Plane-wave PAW DFT, with a dipole correction and Gaussian smearing of 0.2 eV, extrapolated to none. r²SCAN+rVV10 relaxed the slabs at a cutoff of 570 eV with a shifted 2×2 mesh, and their energies are single points with a shifted 3×3 mesh. rev-vdW-DF2 and vdW-DF2 each relaxed the lowest structure and its references again, with no search of its own (so a looser form may be lower in it) and with the slab scaled to its own lattice, at 510 eV (570 for vdW-DF2). The free adsorbate is in a box, at Γ with 0.01 eV of smearing, relaxed from a conformer that the learned potential OrbMol chose. The DFT code's cutoffs are the middle of a smooth edge, and its single points have its search for lower electronic states. The slab's runs have no spin.", "slab": "The slab was cut from the bulk crystal, with 7 atomic layers, of which 4 are Ti. The lowest 3 are held at the bulk's places. A held layer of O covers its back. Its pattern was then repeated in a wider cell. Its cell has 76 Ti, 76 N, 19 H and 19 O, and one adsorbate on one side, which is 0.68 per nm².", "search": "The learned potential PET-MAD with D3 and another learned potential proposed poses from 240 starts and 48 further moves. DFT took a few steps in 10 trials, and went on to relax 4. The search was for the whole molecule, and didn't look for its reactions, whose products may lie much lower. Starts were put in contact, so a barrier may lie between the gas and a structure here.", "known_errors": "This sort of face wasn't checked against measurements. On others r²SCAN+rVV10 mostly bound small adsorbates too strongly, with mean errors of 23% for atoms, radicals and CO on bare metals, 31% for other molecules there and 41% on bare conducting compounds. Against the RPA on its own structures, on Cu, Ru, Mo and TiN, r²SCAN+rVV10 bound molecules more strongly by 0.42 eV on average (44%, in 38 cases), and atoms and radicals by 0.45 eV (12%, in 17). rev-vdW-DF2 did so by 21% and 13%. In 70 random cases, two searches that were at least as thorough as this one differed by over 0.05 eV in five (by up to 1.2 eV, or about 50%), and in a sixth only one of them found a minimum with the molecule whole. So a lower structure is missed in a few per cent or more. In 25 cases, 1.3 to 2 times the area moved the energy by 0.02 eV on average (1%), and 0.19 at most. On ten metallic faces two more held layers moved CO's and O's energies by 0.06 eV on average (2%), and by 0.13 at most.", "notes": ["The full, ordered layer is an idealised ending."], "adsorption_energy_eV": {"r²SCAN+rVV10": -0.73, "rev-vdW-DF2": -0.61, "vdW-DF2": -0.63}, "agreement": "The 3 functionals agree on the sign. They span 0.12 eV, or 16% of r²SCAN+rVV10's value.", "log10_of_the_desorption_rate_per_s": {"about": "Only an estimate, which takes the binding energy for the barrier. Its prefactor of 1e16 per second is assumed, and could be off by two or three powers of ten. Each 0.1 eV of error in the energy is about another, and r²SCAN+rVV10 mostly binds too strongly, so the true rate is probably higher, and may lie outside the range. A reaction may come first.", "150 °C": {"r²SCAN+rVV10": 7, "range_over_the_functionals": [7, 9]}, "300 °C": {"r²SCAN+rVV10": 10, "range_over_the_functionals": [10, 11]}}, "in_r²SCAN+rVV10": {"geometry": {"about": "A bond here is a distance within 0.4 Å of the sum of two covalent radii, or 0.3 Å with H.", "binding": "No atom of it is within bonding distance of the surface, and it has no ordinary hydrogen bond.", "pair_that_comes_nearest_to_a_bond_ang": {"adsorbate H to surface H": 2.07}, "height_of_its_lowest_C_over_the_outermost_N_ang": 3.22, "its_most_changed_bonds_free_and_adsorbed_ang": {"N–H": [[1.01, 1.02]]}, "largest_move_in_the_slab_but_for_H_ang": {"Ti": 0.04}, "shortest_distance_to_its_periodic_images_ang": 5.92}, "parts_of_the_energy_eV": {"straining_the_slab": 0.03, "straining_the_adsorbate": 0.08, "between_its_periodic_images_without_the_slab": 0.0, "joining_the_two_in_those_shapes": -0.84}, "rVV10's_term_within_the_whole_eV": -0.57, "bader_charges_e": {"net_on_the_adsorbate's_atoms": -0.01}, "dipole_of_the_free_adsorbate_debye": 0.47, "work_function_clean_and_covered_eV": [2.49, 2.65], "other_relaxed_structures": [{"binding": "No atom of it is within bonding distance of the surface, and it has no ordinary hydrogen bond.", "energy_from_the_same_zero_eV": -0.7}], "structure": {"about": "In Å, from the slab's nearest atom, with z along the outward normal.", "cell_ang": [[13.02, 0.0, 0.0], [-6.51, 11.276, 0.0], [0.0, 0.0, 34.0]], "adsorbate": ["Si 3.50 0.37 2.86", "C 3.44 0.41 4.73", "H 4.41 0.57 5.18", "H 2.79 1.24 5.02", "H 3.01 -0.50 5.15", "C 4.15 2.02 2.25", "H 5.16 2.21 2.64", "H 3.51 2.85 2.56", "H 4.21 2.03 1.16", "C 1.75 0.17 2.22", "H 1.31 -0.77 2.56", "H 1.73 0.16 1.12", "H 1.10 0.99 2.55", "C 4.82 -3.85 2.37", "Si 5.48 -2.19 2.92", "C 7.24 -2.02 2.29", "C 5.52 -2.15 4.78", "N 4.50 -0.92 2.27", "H 3.81 -4.02 2.74", "H 5.46 -4.67 2.73", "H 4.79 -3.93 1.28", "H 7.29 -2.08 1.20", "H 7.67 -1.07 2.60", "H 7.87 -2.82 2.69", "H 6.16 -2.97 5.12", "H 4.54 -2.29 5.24", "H 5.95 -1.23 5.17", "H 4.50 -0.93 1.25"], "nearest_atoms_of_the_slab": ["H 0.00 0.00 0.00", "H 7.98 -0.53 0.00", "H 4.89 3.63 0.00", "H 2.74 -1.30 0.01", "H 5.58 -2.43 -0.01", "H 3.10 -4.16 0.01", "H 5.34 0.63 0.01", "H 2.41 1.86 0.00", "H 8.32 -3.59 0.00", "H 5.91 -5.37 0.01", "N 0.05 0.01 -1.01", "N 2.80 -1.19 -1.00", "N 4.86 3.58 -1.01", "N 7.94 -0.58 -1.01", "N 5.21 0.60 -1.00", "N 2.46 1.79 -1.01", "N 3.14 -4.14 -1.01", "N 5.55 -2.37 -1.02", "N 8.29 -3.55 -1.01", "N 5.89 -5.33 -1.01", "H 2.13 4.76 0.01", "H 0.40 -2.96 0.01", "H -0.28 2.97 0.01", "H 7.60 2.39 0.01", "Ti 1.08 -1.37 -2.08", "H 10.68 -1.77 0.01", "Ti 3.49 0.40 -2.04", "Ti 0.74 1.59 -2.08"]}}, "as_the_other_functionals_relaxed_it": {"rev-vdW-DF2": {"lattice_longer_by_percent": 0.1, "distance_from_its_H_to_H_ang": 2.11}, "vdW-DF2": {"lattice_longer_by_percent": 2.5, "distance_from_its_H_to_H_ang": 2.21}}, "orbital_levels_from_the_vacuum_eV": {"about": "An empty level within 1.2 eV of the vacuum is left out.", "r²SCAN+rVV10": {"free_adsorbate": {"highest_filled": -5.75}}}, "runs_below": "They are those on the slab with its adsorbate, and any that ran out of memory. The references' had like inputs, and are left out with their warnings. The first steps were stopped after six on purpose, which the DFT code can call a failure.", "run_times": ["run in the DFT code that needed more memory, 7 runs: 43 to 412 s each on 8 vCPUs (AMD EPYC).", "relaxations with a learned potential, and not DFT (218 atoms): 35 s on one shared H100.", "search for poses with the learned potential PET-MAD-S 1.6.0 and D3 (218 atoms): 4,086 s on 16 vCPUs (AMD EPYC).", "r²SCAN+rVV10 first steps from several poses in the DFT code, 3 runs (218 atoms): 1,029 to 1,824 s each on 16 vCPUs (AMD EPYC).", "r²SCAN+rVV10 relaxation, 2 runs (218 atoms): 222 to 232 s each on 16 vCPUs (AMD EPYC).", "r²SCAN+rVV10 single point, 4 runs (218 atoms): 395 to 632 s each on 32 vCPUs (AMD EPYC).", "rev-vdW-DF2 relaxation (218 atoms): 772 s on 16 vCPUs (AMD EPYC).", "rev-vdW-DF2 single point (218 atoms): 152 s on 32 vCPUs (AMD EPYC).", "vdW-DF2 relaxation (218 atoms): 540 s on 16 vCPUs (AMD EPYC).", "vdW-DF2 single point (218 atoms): 177 s on 32 vCPUs (AMD EPYC)."]}